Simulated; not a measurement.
{"formula": "Pd(IO3)2", "space_group": "Pbca", "property": "an insulator's quasiparticle gap, as photoemission measures it", "method": {"name": "G₀W₀, starting from the crystal as relaxed in r²SCAN+rVV10", "program": "dft", "settings": {"start": "r²SCAN"}, "as_run": ["G₀W₀ from r²SCAN, by the DFT code, on the structure that r²SCAN+rVV10 relaxed in the DFT code, with the screening's full dependence on frequency and without spin–orbit coupling or phonons."], "by_quantity": ["band gap, least direct gap: G₀W₀ from r²SCAN"], "in_general": "One step of many-body perturbation theory corrects a starting functional's band edges for screened exchange and correlation. Excitons, phonons and spin–orbit coupling, which usually lower absorption edges, are left out. Started from r²SCAN it averaged 0.1 eV above 24 simple solids' measured gaps, and started from HSE06 0.3, scattering by 0.2. From r²SCAN, shallow filled d levels left gaps too narrow, by 1.4 eV in CuCl and 0.5 in ZnO, probably partly because our basis is incomplete. The DFT code calculates the quasiparticle levels. Our own scripts extrapolate them in plane waves and k-points, interpolate the corrections onto the crystal's denser bands, and for heavy atoms may estimate spin–orbit coupling from its effect in r²SCAN."}, "notes": ["G₀W₀ from r²SCAN, by the DFT code, on the structure that r²SCAN+rVV10 relaxed in the DFT code, with the screening's full dependence on frequency and without spin–orbit coupling or phonons."], "caution": "Some of these results are doubtful; see the notes after them.", "structure": {"cell": {"a": 5.858, "b": 5.947, "c": 14.876}, "sites": [["Pd", "4a", 0, 0, 0], ["I", "8c", 0.0355, 0.076, 0.3482], ["O", "8c", 0.1178, 0.6764, 0.6054], ["O", "8c", 0.1849, -0.0138, 0.4495], ["O", "8c", 0.2429, 0.7216, 0.2853]], "relaxed_in": "r²SCAN+rVV10", "starting_structure": "a measured one from the Crystallography Open Database"}, "values": {"band_gap_by_G₀W₀_from_r²SCAN_in_eV": 2.79, "least_direct_gap_by_G₀W₀_from_r²SCAN_in_eV": 2.91, "excess_of_the_least_direct_gap_over_the_band_gap_by_G₀W₀_from_r²SCAN_in_eV": 0.12}, "notes_on_the_results": {"notes": ["Band gap by G₀W₀: 2.79 eV, indirect, from the zone-boundary point k = (0.5, 0.5, 0.5) to a point near k = (0, 0.25, 0). The least direct gap is 2.91 eV, at a point near k = (0, 0.22, 0). Here k is in the reciprocal axes of the conventional cell.", "In r²SCAN without rVV10, G₀W₀'s two edge states lie 1.38 eV apart. With bare exact exchange in place of r²SCAN's exchange and correlation they would lie 11.4 eV apart, so screening takes back 8.6 eV. The quasiparticles' weights Z are 0.72 at the top and 0.75 at the bottom.", "Convergence: 16 k-points, with the screening and the empty bands cut off at 100 eV, give an unconverged 2.68 eV. Extrapolating the mesh, from 4 and 16 points, changes that by 0.00 eV. Extrapolating the basis, by runs with harder PAW files and cutoffs of up to 260 eV on a coarser mesh, and by a remainder that is fitted to higher cutoffs in small cells, changes it by +0.10 eV. An edge lies between the mesh's points, where the correction is interpolated. The numerical error is about ±0.07 eV, mostly from the basis.", "G₀W₀ more than doubles r²SCAN's gap, so it depends more than usual on that start. In our tests on 14 such crystals, a start from HSE06 gave 0.1 to 1.3 eV more, with a median of 0.45. Spin–orbit coupling narrows r²SCAN's gap by 0.04 eV, and with its effect on each edge G₀W₀ would give about 2.75 eV."], "on_the_method": {"caveats": ["An edge lies between the mesh's points, where the correction is interpolated. The numerical error is about ±0.07 eV, mostly from the basis.", "G₀W₀ more than doubles r²SCAN's gap, so it depends more than usual on that start. In our tests on 14 such crystals, a start from HSE06 gave 0.1 to 1.3 eV more, with a median of 0.45."], "uncertainty_of_the_calculation": {"band gap": "0.07 eV"}}}, "run_times": {"this_calculation": ["G₀W₀@r²SCAN quasiparticle energies with their ground state, 3 runs (36 atoms): from 80 s (2 k-points, 1,353 bands, 100 eV screening cutoff) to 2.2 min (2 k-points, 1,442 bands, 105 eV screening cutoff) on 4 vCPUs (Intel Xeon), summing to 5.5 min.", "G₀W₀@r²SCAN quasiparticle energies with their ground state, 2 runs (36 atoms): 46 s (16 k-points, 1,353 bands, 100 eV screening cutoff) and 2.6 min (2 k-points, 5,110 bands, 260 eV screening cutoff) on 60 vCPUs (AMD EPYC).", "G₀W₀@r²SCAN quasiparticle energies with their ground state (36 atoms, 2 k-points, 2,670 bands, 165 eV screening cutoff): 71 s on 16 vCPUs (AMD EPYC).", "r²SCAN+rVV10 single point with band energies (36 atoms, 18 k-points, bands at 5 k-points): 13 s on 16 vCPUs (Intel Xeon).", "r²SCAN+rVV10 single point with band energies (36 atoms, 18 k-points, bands at 1 k-point): 16 s on 4 vCPUs (AMD EPYC).", "r²SCAN single point (36 atoms, 18 k-points): 19 s on 4 vCPUs (AMD EPYC).", "r²SCAN single point (36 atoms, 80 k-points): 33 s on 16 vCPUs (Intel Xeon).", "r²SCAN single point with band energies, 3 runs (36 atoms, 18 k-points): from 10 s (bands at 10 k-points) to 27 s (bands at 50 k-points) on 16 vCPUs, summing to 51 s.", "r²SCAN+SOC single point with band energies (36 atoms, 18 k-points, with a search for the band edges over many further k-points): 55 s on 16 vCPUs (AMD EPYC).", "Together these used 4.8 vCPU-hours."]}}